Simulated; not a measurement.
{"formula": "Ag2SiTe3", "space_group": "Cmc2_1", "property": "large polarons", "method": {"name": "r²SCAN+rVV10, by Fröhlich's model and Feynman's solution of it, from the band masses, the Born charges and the vibrations at Γ, with the response to a field in r²SCAN", "program": "dft", "known_error": "In our tests on six simple semiconductors and halides, the electrons' coupling lay within 20% of the value that follows from measurements in five (listed by Devreese, arXiv:cond-mat/0004497) and was half of it in CuCl (whose measured phonon we took from memory), and holes, edges of d or f bands and compounds of Pb, Bi or Po weren't tested."}, "notes": ["Spin–orbit coupling is left out. Where an edge is made of the levels of Te, other than s levels, it can change that carrier's mass severalfold, and the other values change with the mass.", "Masses are in electron masses, at the polar phonons' energy from each band edge, and α is the Fröhlich coupling. The model leaves out short-range forces, which can trap a carrier whatever its α.", "Here k is in the reciprocal vectors of the cell that is given.", "The remaining notes are on the crystal's structure and ground state.", "r²SCAN+rVV10 puts Cu's and Ag's filled d levels too high, so such a compound's gap is typically 0.6 to 1.1 eV too narrow, and can close."], "caution": "Some of these results are doubtful; see the notes after them.", "structure": {"cell": {"a": 13.09, "b": 7.636, "c": 7.179}, "sites": [["Ag", "8b", 0.159, 0.1581, 0], ["Si", "4a", 0, 0.3399, 0.472], ["Te", "4a", 0, 0.3473, 0.8393], ["Te", "8b", 0.1593, 0.186, 0.3817]], "relaxed_in": "r²SCAN+rVV10", "starting_structure": "a calculated one from the Alexandria database"}, "values": {"electron_frohlich_coupling": 0.145, "electron_polaron_binding_meV": 3.2, "electron_polaron_mass_m_e": 0.13, "hole_frohlich_coupling": 0.278, "hole_polaron_binding_meV": 6.2, "hole_polaron_mass_m_e": 0.53, "mean_longitudinal_polar_phonon_meV": 22}, "ground_state": {"method": "r²SCAN+rVV10", "program": "dft", "energy_above_hull_meV_per_atom": 22, "magnetic_order": "none"}, "notes_on_the_results": {"notes": ["ε∞ is 10.17 and ε₀ is 11.9, and 1/ε∞ − 1/ε₀, as a mean over directions, is 0.0146. The longitudinal polar modes that screen most lie between 10 and 46 meV. One mean stands for them only roughly.", "Electrons, at Γ: the conductivity mass is 0.13, and α uses ⟨√m⟩² = 0.14. Summed over the polar modes, α is 0.14, and with a mean phonon of 22 meV the length √(ħ/2mω) is 34.9 Å. The polaron is bound by 3.2 meV, and its mass is 0.13. By direction and band, the masses run from about 0.077 to 0.26 or more, so one mass stands for them only roughly. Another valley at a point near k = (0, 0.67, 0.28), 0.06 eV further from the gap, is left out.", "Holes, at a point near k = (1, 0.27, 0): the conductivity mass is 0.50, and α uses ⟨√m⟩² = 0.52. Summed over the polar modes, α is 0.28, and with a mean phonon of 22 meV the length √(ħ/2mω) is 18.2 Å. The polaron is bound by 6.2 meV, and its mass is 0.53. Another valley at a point near k = (0, 0.02, 0), 0.08 eV further from the gap, is left out.", "With so narrow a calculated gap, ε∞ and a light band's mass can be far off, and the polarons' values with them.", "The remaining notes are on the crystal's structure and ground state.", "Another structure of this formula, one built by analogy with a form of Ag₂SiS₃, in space group P2_1/c, lies 7 meV per atom below the crystal."]}, "run_times": {"this_property": ["r²SCAN+rVV10 finite-difference Γ-point phonons with their ground state (12 atoms, 72 k-points): 3.5 min on 16 vCPUs (AMD EPYC).", "r²SCAN DFPT permittivity and Born charges with their ground state (12 atoms, 72 k-points, further k-points of its own for the field's response): 2.0 min on 16 vCPUs (AMD EPYC).", "r²SCAN+rVV10 single point with band energies, 3 runs (12 atoms, 72 k-points): from 10 s (bands at 20 k-points) to 24 s (bands at 56 k-points) on 16 vCPUs (AMD EPYC), summing to 57 s.", "r²SCAN+rVV10 single point with band energies, 5 runs (12 atoms, 72 k-points): from 19 s (bands at 1 k-point) to 25 s (bands at 10 k-points) on 4 vCPUs (AMD EPYC), summing to 1.9 min.", "Together these used 1.8 vCPU-hours."]}}